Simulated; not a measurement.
{"subject": "A step of wet etching: the Si–Si bond of Si(SiH₃)₂(OH)–SiH₃, attacked in water by NH₃, with 3 further water molecules", "context": "The cluster is a free molecule that stands for one site of silicon, with no lattice to hold it. The etchant is met in ammonia and the SC-1 clean. Clusters and etchants are crossed systematically, so this needn't be a workable etch, and one step's rate isn't a film's etch rate.", "cluster_smiles": "O[Si:1]([SiH3])([SiH3])[SiH3:2]", "etchant_smiles": "[NH3:3]", "numbered_atoms": "1 is the centre, 2 leaves it, and 3 or an atom like it attacks. Protons on N, O, S and halogens are free to move, so the names are of the starting forms.", "total_charge": 0, "method": {"search": "A learned potential (OrbMol-v2), with a correction for the solvent that we fitted to DFT, searched at random for the complexes, intermediates and saddles, with protons passing directly or by way of the other molecules. It kept only paths on which the named etchant breaks the named bond, though a water may bind the centre too, and which leave the cluster's other bonds whole. So an attack by another of the molecules, on another bond or on a capping group may be faster. Most of that search ran on a quicker network that we taught to copy the potential, which then refined the lowest. All structures are closed shells, so no path by way of radicals, or of the solid's own electrons and holes, was searched.", "structures_and_vibrations": "B3LYP-D4 in PySCF, in a C-PCM continuum of water with SMD's radii (but at least 2 Å for metals), then converged the lowest candidates, followed each saddle downhill to both its ends by relaxations in short steps, and gave the vibrations, by differences of its forces. Its basis is def2-SVP on H to F, and def2-TZVP on heavier atoms without the main groups' f functions, with diffuse functions on N, chalcogens and halogens. Every structure, vibration and energy here is from DFT or beyond. ", "energies": "Final energies are single points by PySCF, in the def2-TZVPD basis with density fitting, in SMD's continuum of water at 25 °C, with SMD18's radii for Br and I and at least 2 Å for each metal. Elements past Kr have def2's scalar-relativistic core potentials, and there is no other relativity, no spin–orbit coupling and no counterpoise correction. The second continuum is C-PCM, with 1.2 times the van der Waals radii (1.32 Å for H, and at least 2.4 Å for metals) and no surface tensions. The values in a vacuum are on the same structures. There most ions with two or more negative charges don't bind their last electrons, which only the basis holds in. CCSD(T) is a composite estimate of its basis limit in a vacuum, with ωB97M-V's solvation energy added: Hartree–Fock in quadruple zeta, MP2's correlation extrapolated from triple and quadruple zeta (both by PySCF), and Psi4's DLPNO-CCSD(T) less its local MP2 in triple zeta, with its normal cut-offs, but for a tight one on pairs and looser ones on triples. The bases are jun-cc-pV(n+d)Z for H, B to F and Al to Cl, cc-pwCVnZ for the d block, and aug-cc-pwCVnZ less its highest diffuse shell for the heavier p block, with core potentials from Cu on. The d block's outer cores and the heavier p block's d shells are correlated, and other cores are frozen. On 14 small reactions of ours, the local approximation was 0.014 eV (0.6% of their mean size) from canonical CCSD(T) on average, and at most 0.04 eV (3%), and bound every complex a little too weakly.", "charges_and_bond_orders": "Charges, Wiberg's bond orders (both in intrinsic atomic orbitals) and frontier levels are ωB97M-V's in SMD. Atoms are numbered by their lines in that point's own structure, and angles are in degrees.", "free_energies": "A free energy adds to each method's energy the zero-point and thermal terms of a rigid rotor and harmonic oscillator, with Grimme's free-rotor entropy for soft modes, at 1 mol/L. Each state is the lowest arrangement that was found for it, with no symmetry number or entropy of conformers, so values are for one bond. Changes of conformer and of hydrogen bonds, the moves of protons away from an intermediate's centre or within the reactants' and products' complexes, and a metal's uptake of water are all taken to be fast.", "barriers_and_rates": "The barrier is the largest rise in free energy along the path, from the separate reactants, their complex, or any intermediate that is reached before that rise's top. B3LYP-D4, with estimated thermal terms, judges which minima off the path are so reached. But where such a minimum seemed deep enough to raise the barrier, and its way in lay within about 30 kJ/mol of that top, ωB97M-V at 25 °C settles it for all methods. Every method's barrier is along the path that is lowest by ωB97M-V, which needn't be its own lowest. Rates are Eyring's, with no tunnelling or recrossing. The continuum is that of pure water at 25 °C at every temperature, which is a rough stand-in for a hot or concentrated bath, and its own entropy is counted in the energy. Bringing molecules together costs a gas's entropy here, so a barrier from the separate reactants probably grows too fast with temperature, by roughly 15 kJ/mol in 100 K, and these rates give no reliable activation energy."}, "known_errors": "These calculations missed their check against measurements, in every method. On 31 measured rates of molecules in water, ωB97M-V's barriers are 13 kJ/mol (17%) off on average, which is over a hundredfold in rate. It orders 49 of 53 clearly different pairs of molecules' rates rightly, but its differences are about as far off as the measured ones are large. Against 19 etch rates of Si, Ge and their compounds, each taken as one site's barrier, it's 27 kJ/mol (30%) off, and orders only 16 of 21 clear pairs rightly, so it doesn't predict selectivities. Its 22 activation energies are 30 kJ/mol (51%) too low on average. No molecule tested an oxidation, fluoride's attack on Si, or any bond of Si or Ge but Si–O, and nothing tested HfO₂, ZrO₂, a low-k film or any III–V compound but AlN. For Si–Si and Si–H bonds, ωB97M-V's barriers are 4 kJ/mol (5%) off on average against five etch rates of silicon, in baths with no oxidant. In our own tests, three new searches in place of the one, with an earlier and less thorough way of following them up, moved 102 barriers by 4 kJ/mol (6%) on average, 13 of them by over 10, and by at most 26. Converging and vibrating the structures again in a triple-zeta basis on every atom moved 21 smaller cases' barriers by 1.2 kJ/mol (1.4%) on average, and by at most 4. The forces leave out the grid's response. Adding it, on a finer grid, moved 34 structures' free energies by 0.3 kJ/mol on average (0.4% of a typical barrier), and by at most 3.", "separate_reactants": {"about": "The zero of every level is the cluster alone at 1 mol/L, and the etchant together with its waters at 1 mol/L, each in the continuum.", "cluster": {"centre": "Si2", "centre's_charge": 0.52, "centre's_neighbours": [{"atoms": "Si2–Si5", "group": "SiH₃, which leaves", "length_ang": 2.355, "bond_order": 0.95, "charge": 0.36}, {"atoms": "Si2–O1", "group": "OH", "length_ang": 1.682, "bond_order": 0.74, "charge": -0.9, "hydrogen_bonds_accepted": 0, "angle_from_the_leaving_atom": 111}, {"atoms": "Si2–Si3", "group": "SiH₃", "length_ang": 2.348, "bond_order": 0.97, "charge": 0.39, "angle_from_the_leaving_atom": 110}, {"atoms": "Si2–Si4", "group": "SiH₃", "length_ang": 2.355, "bond_order": 0.95, "charge": 0.36, "angle_from_the_leaving_atom": 109}], "highest_filled_eV": -9.275, "lowest_empty_eV": 0.667}, "etchant_with_its_waters": {"molecules": "NH₃ + 3 H₂O", "highest_filled_eV": -10.594, "imaginary_modes_counted_as_real_per_cm": ["14i"]}}, "mechanism": "associative: the centre takes a new group, and the bond breaks afterwards", "lowest_path_found": [{"point": "the reactants' complex", "molecules": "Si₄H₉O⁻ + NH₄⁺ + 3 H₂O", "free_energy_at_25_C_kJ_per_mol": {"ωB97M-V": 20.9, "PBE0-D3(BJ)": 10.7, "r²SCAN-D4": 7.0, "LC-ωPBE-D3(BJ)": 17.8, "CCSD(T)": 21.8, "ωB97M-V in C-PCM": 21.4}, "energy_without_thermal_terms_by_ωB97M-V_kJ_per_mol": -40.2, "centre": "Si2", "centre's_charge": 0.57, "centre's_neighbours": [{"atoms": "Si2–Si5", "group": "SiH₃, which leaves", "length_ang": 2.361, "bond_order": 0.93, "charge": 0.32}, {"atoms": "Si2–O1", "group": "O", "length_ang": 1.625, "bond_order": 0.88, "charge": -1.01, "hydrogen_bonds_accepted": 3, "angle_from_the_leaving_atom": 113}, {"atoms": "Si2–Si3", "group": "SiH₃", "length_ang": 2.361, "bond_order": 0.93, "charge": 0.32, "angle_from_the_leaving_atom": 106}, {"atoms": "Si2–Si4", "group": "SiH₃", "length_ang": 2.361, "bond_order": 0.93, "charge": 0.32, "angle_from_the_leaving_atom": 106}]}, {"point": "held point 1", "what": "No clearly lower saddle was found for this part, in which Si2–N6 forms. So B3LYP-D4 held that bond at a series of lengths, and relaxed each structure from its neighbour, starting from an arrangement that the learned potential had searched for. All of that scan lies under a minimum with the bond whole, in another arrangement, so this is that minimum, with the bond held. Any barrier between the two arrangements isn't counted.", "scan's_lengths_ang": [2.25, 2.37, 2.53], "scan's_B3LYP-D4_energies_above_a_minimum_with_the_bond_whole_kJ_per_mol": [-19.9, -23.3, -26.5], "free_energy_at_25_C_kJ_per_mol": {"ωB97M-V": 57.1, "PBE0-D3(BJ)": 57.3, "r²SCAN-D4": 57.0, "LC-ωPBE-D3(BJ)": 60.6, "CCSD(T)": 63.9, "ωB97M-V in C-PCM": 58.4}, "energy_without_thermal_terms_by_ωB97M-V_kJ_per_mol": -8.6, "centre": "Si2", "centre's_charge": 0.61, "centre's_neighbours": [{"atoms": "Si2–Si5", "group": "SiH₃, which leaves", "length_ang": 2.445, "bond_order": 0.83, "charge": 0.2}, {"atoms": "Si2–O1", "group": "OH", "length_ang": 1.695, "bond_order": 0.69, "charge": -0.88, "hydrogen_bonds_accepted": 1, "angle_from_the_leaving_atom": 97}, {"atoms": "Si2–Si3", "group": "SiH₃", "length_ang": 2.352, "bond_order": 0.94, "charge": 0.34, "angle_from_the_leaving_atom": 94}, {"atoms": "Si2–Si4", "group": "SiH₃", "length_ang": 2.352, "bond_order": 0.94, "charge": 0.34, "angle_from_the_leaving_atom": 94}, {"atoms": "Si2–N6", "group": "NH₃", "length_ang": 2.238, "bond_order": 0.27, "charge": -0.79, "hydrogen_bonds_accepted": 0, "angle_from_the_leaving_atom": 177}]}, {"point": "intermediate 1", "what": "an adduct", "molecules": "Si₄H₁₃NO + 3 H₂O", "free_energy_at_25_C_kJ_per_mol": {"ωB97M-V": 56.5, "PBE0-D3(BJ)": 56.7, "r²SCAN-D4": 56.4, "LC-ωPBE-D3(BJ)": 60.0, "CCSD(T)": 63.3, "ωB97M-V in C-PCM": 57.8}, "energy_without_thermal_terms_by_ωB97M-V_kJ_per_mol": -8.6, "centre": "Si2", "centre's_charge": 0.61, "centre's_neighbours": [{"atoms": "Si2–Si5", "group": "SiH₃, which leaves", "length_ang": 2.445, "bond_order": 0.83, "charge": 0.2}, {"atoms": "Si2–O1", "group": "OH", "length_ang": 1.695, "bond_order": 0.69, "charge": -0.88, "hydrogen_bonds_accepted": 1, "angle_from_the_leaving_atom": 97}, {"atoms": "Si2–Si3", "group": "SiH₃", "length_ang": 2.352, "bond_order": 0.94, "charge": 0.34, "angle_from_the_leaving_atom": 94}, {"atoms": "Si2–Si4", "group": "SiH₃", "length_ang": 2.352, "bond_order": 0.94, "charge": 0.34, "angle_from_the_leaving_atom": 94}, {"atoms": "Si2–N6", "group": "NH₃", "length_ang": 2.238, "bond_order": 0.27, "charge": -0.79, "hydrogen_bonds_accepted": 0, "angle_from_the_leaving_atom": 177}]}, {"point": "held point 2", "what": "No lower saddle was found for this part, in which Si2–Si5 breaks. In its place this is the structure relaxed with Si2–Si5 held apart, from which DFT falls to the bonded side when it's let go.", "force_left_on_that_bond_eV_per_ang": 0.12, "free_energy_at_25_C_kJ_per_mol": {"ωB97M-V": 117.1, "PBE0-D3(BJ)": 117.1, "r²SCAN-D4": 118.1, "LC-ωPBE-D3(BJ)": 130.1, "CCSD(T)": 130.2, "ωB97M-V in C-PCM": 120.9}, "energy_without_thermal_terms_by_ωB97M-V_kJ_per_mol": 49.7, "centre": "Si2", "centre's_charge": 0.94, "centre's_neighbours": [{"atoms": "Si2–Si5", "group": "SiH₃, which leaves", "length_ang": 3.816, "bond_order": 0.08, "charge": -0.27}, {"atoms": "Si2–O1", "group": "OH", "length_ang": 1.652, "bond_order": 0.78, "charge": -0.89, "hydrogen_bonds_accepted": 1, "angle_from_the_leaving_atom": 94}, {"atoms": "Si2–Si3", "group": "SiH₃", "length_ang": 2.352, "bond_order": 0.95, "charge": 0.37, "angle_from_the_leaving_atom": 73}, {"atoms": "Si2–Si4", "group": "SiH₃", "length_ang": 2.352, "bond_order": 0.94, "charge": 0.35, "angle_from_the_leaving_atom": 68}, {"atoms": "Si2–N6", "group": "NH₃", "length_ang": 1.87, "bond_order": 0.6, "charge": -0.77, "hydrogen_bonds_accepted": 0, "angle_from_the_leaving_atom": 168}]}, {"point": "intermediate 2", "what": "an intermediate with the bond broken and a new group on the centre", "molecules": "Si₃H₁₀NO⁺ + SiH₃⁻ + 3 H₂O", "free_energy_at_25_C_kJ_per_mol": {"ωB97M-V": 105.7, "PBE0-D3(BJ)": 105.8, "r²SCAN-D4": 106.6, "LC-ωPBE-D3(BJ)": 119.7, "CCSD(T)": 118.0, "ωB97M-V in C-PCM": 110.9}, "energy_without_thermal_terms_by_ωB97M-V_kJ_per_mol": 43.5, "centre": "Si2", "centre's_charge": 0.95, "centre's_neighbours": [{"atoms": "Si2–Si5", "group": "SiH₃, which leaves", "length_ang": 4.002, "bond_order": 0.03, "charge": -0.22}, {"atoms": "Si2–O1", "group": "OH", "length_ang": 1.637, "bond_order": 0.84, "charge": -0.92, "hydrogen_bonds_accepted": 0, "angle_from_the_leaving_atom": 50}, {"atoms": "Si2–Si3", "group": "SiH₃", "length_ang": 2.357, "bond_order": 0.95, "charge": 0.34, "angle_from_the_leaving_atom": 69}, {"atoms": "Si2–Si4", "group": "SiH₃", "length_ang": 2.347, "bond_order": 0.96, "charge": 0.39, "angle_from_the_leaving_atom": 153}, {"atoms": "Si2–N6", "group": "NH₃", "length_ang": 1.853, "bond_order": 0.6, "charge": -0.79, "hydrogen_bonds_accepted": 0, "angle_from_the_leaving_atom": 98}]}, {"point": "saddle 1", "what": "Between the two ends of its descents, H10 moves from O1 to Si5.", "unstable_mode_per_cm": "1008i", "that_mode_mostly_changes": ["O1–H10", "Si5–H10"], "free_energy_at_25_C_kJ_per_mol": {"ωB97M-V": 106.3, "PBE0-D3(BJ)": 103.4, "r²SCAN-D4": 98.5, "LC-ωPBE-D3(BJ)": 117.1, "CCSD(T)": 117.3, "ωB97M-V in C-PCM": 113.5}, "energy_without_thermal_terms_by_ωB97M-V_kJ_per_mol": 53.7, "centre": "Si2", "centre's_charge": 0.96, "centre's_neighbours": [{"atoms": "Si2–Si5", "group": "SiH₃, which leaves", "length_ang": 3.951, "bond_order": 0, "charge": -0.03}, {"atoms": "Si2–O1", "group": "OH", "length_ang": 1.617, "bond_order": 0.92, "charge": -0.99, "hydrogen_bonds_accepted": 0, "angle_from_the_leaving_atom": 47}, {"atoms": "Si2–Si3", "group": "SiH₃", "length_ang": 2.361, "bond_order": 0.93, "charge": 0.31, "angle_from_the_leaving_atom": 71}, {"atoms": "Si2–Si4", "group": "SiH₃", "length_ang": 2.35, "bond_order": 0.95, "charge": 0.37, "angle_from_the_leaving_atom": 151}, {"atoms": "Si2–N6", "group": "NH₃", "length_ang": 1.862, "bond_order": 0.58, "charge": -0.79, "hydrogen_bonds_accepted": 0, "angle_from_the_leaving_atom": 101}], "other_changing_bonds": [{"atoms": "O1–H10", "length_ang": 1.195, "bond_order": 0.43}, {"atoms": "Si5–H10", "length_ang": 1.881, "bond_order": 0.49}]}, {"point": "the products' complex", "molecules": "Si₃H₁₁NO₂ + SiH₄ + 2 H₂O", "free_energy_at_25_C_kJ_per_mol": {"ωB97M-V": -34.7, "PBE0-D3(BJ)": -9.4, "r²SCAN-D4": -22.8, "LC-ωPBE-D3(BJ)": -22.9, "CCSD(T)": -23.6, "ωB97M-V in C-PCM": -32.1}, "energy_without_thermal_terms_by_ωB97M-V_kJ_per_mol": -98.0, "centre": "Si2", "centre's_charge": 1.06, "centre's_neighbours": [{"atoms": "Si2–Si5", "group": "SiH₄, which leaves", "length_ang": 4.143, "bond_order": 0, "charge": 0.57}, {"atoms": "Si2–O1", "group": "OH", "length_ang": 1.686, "bond_order": 0.7, "charge": -0.86, "hydrogen_bonds_accepted": 1}, {"atoms": "Si2–Si3", "group": "SiH₃", "length_ang": 2.365, "bond_order": 0.91, "charge": 0.29}, {"atoms": "Si2–Si4", "group": "SiH₃", "length_ang": 2.359, "bond_order": 0.91, "charge": 0.31}, {"atoms": "Si2–N6", "group": "NH₃", "length_ang": 2.169, "bond_order": 0.35, "charge": -0.77, "hydrogen_bonds_accepted": 0}, {"atoms": "Si2–O8", "group": "OH", "length_ang": 1.766, "bond_order": 0.56, "charge": -0.91, "hydrogen_bonds_accepted": 1}]}], "barrier": {"at_25_C_kJ_per_mol": {"ωB97M-V": 117.1, "PBE0-D3(BJ)": 117.1, "r²SCAN-D4": 118.1, "LC-ωPBE-D3(BJ)": 130.1, "CCSD(T)": 130.2, "ωB97M-V in C-PCM": 120.9}, "range_over_the_methods_kJ_per_mol": 13.1, "that_range_as_percent_of_ωB97M-V's_barrier": 11, "by_ωB97M-V_it_runs": "from the separate reactants to held point 2", "its_parts_by_ωB97M-V_kJ_per_mol": {"energy_in_a_vacuum": 100.5, "the_continuum": -50.8, "zero_point_energy": 9.4, "thermal_enthalpy": -4.0, "minus_T_times_entropy": 62.1}, "the_same_rise_by_the_structures'_B3LYP-D4_kJ_per_mol": 123.2}, "rates": [{"celsius": 25, "barrier_by_ωB97M-V_kJ_per_mol": 117.1, "log10_of_the_rate_per_second_with_1_mol_per_L_of_etchant": {"ωB97M-V": -7.7, "PBE0-D3(BJ)": -7.7, "r²SCAN-D4": -7.9, "LC-ωPBE-D3(BJ)": -10.0, "CCSD(T)": -10.0, "ωB97M-V in C-PCM": -8.4}, "log10_of_the_dilute_rate_constant_from_the_separate_reactants_by_ωB97M-V_L_per_mol_s": -7.7}, {"celsius": 80, "barrier_by_ωB97M-V_kJ_per_mol": 128.4, "log10_of_the_rate_per_second_with_1_mol_per_L_of_etchant": {"ωB97M-V": -6.1, "PBE0-D3(BJ)": -6.1, "r²SCAN-D4": -6.3, "LC-ωPBE-D3(BJ)": -8.0, "CCSD(T)": -8.1, "ωB97M-V in C-PCM": -6.7}}], "another_path": {"mechanism": "direct: no adduct of the new group was found to lie on the path", "points": ["the reactants' complex", {"point": "saddle 2", "what": "Between the two ends of its descents, Si2–N6 forms and Si2–Si5 breaks.", "unstable_mode_per_cm": "68i", "that_mode_mostly_changes": ["Si2–Si5"], "free_energy_at_25_C_kJ_per_mol": {"ωB97M-V": 117.5, "PBE0-D3(BJ)": 121.5, "r²SCAN-D4": 123.0, "LC-ωPBE-D3(BJ)": 132.3, "CCSD(T)": 133.5, "ωB97M-V in C-PCM": 121.4}, "energy_without_thermal_terms_by_ωB97M-V_kJ_per_mol": 46.0, "centre": "Si2", "centre's_charge": 0.93, "centre's_neighbours": [{"atoms": "Si2–Si5", "group": "SiH₃, which leaves", "length_ang": 3.596, "bond_order": 0.07, "charge": -0.27}, {"atoms": "Si2–O1", "group": "OH", "length_ang": 1.639, "bond_order": 0.82, "charge": -0.91, "hydrogen_bonds_accepted": 0, "angle_from_the_leaving_atom": 82}, {"atoms": "Si2–Si3", "group": "SiH₃", "length_ang": 2.352, "bond_order": 0.96, "charge": 0.39, "angle_from_the_leaving_atom": 84}, {"atoms": "Si2–Si4", "group": "SiH₃", "length_ang": 2.355, "bond_order": 0.94, "charge": 0.35, "angle_from_the_leaving_atom": 70}, {"atoms": "Si2–N6", "group": "NH₃", "length_ang": 1.886, "bond_order": 0.57, "charge": -0.77, "hydrogen_bonds_accepted": 0, "angle_from_the_leaving_atom": 169}]}, "intermediate 2", "saddle 1", "the products' complex"], "barrier_at_25_C_kJ_per_mol": {"ωB97M-V": 117.5, "PBE0-D3(BJ)": 121.5, "r²SCAN-D4": 123.0, "LC-ωPBE-D3(BJ)": 132.3, "CCSD(T)": 133.5, "ωB97M-V in C-PCM": 121.4}}, "a_third_path": {"mechanism": "associative: the centre takes a new group, and the bond breaks afterwards", "points": ["the reactants' complex", "held point 1", "intermediate 1", {"point": "saddle 3", "what": "Between the two ends of its descents, Si2–Si5 breaks, H10 moves from O1 to O8 and H25 moves from O8 to Si5.", "unstable_mode_per_cm": "1294i", "that_mode_mostly_changes": ["O8–H25", "Si5–H25", "O8–H10"], "free_energy_at_25_C_kJ_per_mol": {"ωB97M-V": 127.6, "PBE0-D3(BJ)": 121.0, "r²SCAN-D4": 112.8, "LC-ωPBE-D3(BJ)": 133.0, "CCSD(T)": 144.8, "ωB97M-V in C-PCM": 131.7}, "energy_without_thermal_terms_by_ωB97M-V_kJ_per_mol": 78.9, "centre": "Si2", "centre's_charge": 0.97, "centre's_neighbours": [{"atoms": "Si2–Si5", "group": "SiH₃, which leaves", "length_ang": 3.913, "bond_order": 0, "charge": -0.02}, {"atoms": "Si2–O1", "group": "OH", "length_ang": 1.623, "bond_order": 0.85, "charge": -0.94, "hydrogen_bonds_accepted": 1, "angle_from_the_leaving_atom": 84}, {"atoms": "Si2–Si3", "group": "SiH₃", "length_ang": 2.361, "bond_order": 0.94, "charge": 0.36, "angle_from_the_leaving_atom": 73}, {"atoms": "Si2–Si4", "group": "SiH₃", "length_ang": 2.362, "bond_order": 0.93, "charge": 0.34, "angle_from_the_leaving_atom": 74}, {"atoms": "Si2–N6", "group": "NH₃", "length_ang": 1.866, "bond_order": 0.61, "charge": -0.77, "hydrogen_bonds_accepted": 0, "angle_from_the_leaving_atom": 174}], "other_changing_bonds": [{"atoms": "O1–H10", "length_ang": 1.133, "bond_order": 0.49}, {"atoms": "Si5–H25", "length_ang": 1.862, "bond_order": 0.54}, {"atoms": "O8–H10", "length_ang": 1.298, "bond_order": 0.35}, {"atoms": "O8–H25", "length_ang": 1.231, "bond_order": 0.41}]}, "the products' complex"], "barrier_at_25_C_kJ_per_mol": {"ωB97M-V": 127.6, "PBE0-D3(BJ)": 121.0, "r²SCAN-D4": 112.8, "LC-ωPBE-D3(BJ)": 133.0, "CCSD(T)": 144.8, "ωB97M-V in C-PCM": 131.7}}, "net_reaction": {"about": "That bond's reaction with the neutral reagent, between separate molecules in the continuum with no explicit water, each at 1 mol/L but for water, which is pure. Against eight measured equilibria, ωB97M-V's net reactions are 28 kJ/mol (109%) too favourable for the four in which HF replaces a borate's OH, and 6 (47%) off on average for the rest.", "smiles": "N + O[Si]([SiH3])([SiH3])[SiH3] >> N[Si](O)([SiH3])[SiH3] + [SiH4]", "free_energy_at_25_C_kJ_per_mol": {"ωB97M-V": -60.9, "PBE0-D3(BJ)": -41.1, "r²SCAN-D4": -50.0, "LC-ωPBE-D3(BJ)": -49.7, "CCSD(T)": -54.9, "ωB97M-V in C-PCM": -59.6}, "energy_without_thermal_terms_by_ωB97M-V_kJ_per_mol": -54.1}, "other_saddles_or_held_points": {"about": "These are the structures' own B3LYP-D4 energies, with no thermal terms, above the reactants' complex. None is on the paths above.", "list": [{"between": ["the reactants' complex", "an adduct"], "is_a_saddle": true, "energy_kJ_per_mol": 54.0, "changing_bonds_ang": ["Si–O 2.38", "N–H 1.15", "O–H 1.40"]}]}, "starts_in_the_search": 9038, "doubts": ["Some of these results are doubtful; see the notes after them."], "series": ["Si–SiH₃, with OH or SiH₃ on the centre, in which what changes is the number of SiH₃ groups on the centre", "Si(OH)–SiH₃, with SiH₃ or GeH₃ on the centre, in which what changes is the number of GeH₃ groups on the centre", "M(OH) with three M′H₃ groups, one of which leaves, in which what changes is the elements M and M′", "Si(SiH₃)(OH)R–SiH₃, in which what changes is the group R on the centre", "Si(SiH₃)₂(OH)–SiH₃ with each etchant"], "structures_ang": {"the separate cluster": ["O 1.769 0.957 -0.796", "Si 0.400 0.199 -0.180", "Si 0.738 -2.098 -0.523", "Si 0.139 0.630 2.121", "Si -1.545 0.896 -1.312", "H 1.812 1.925 -0.749", "H 1.955 -2.570 0.191", "H -0.440 -2.839 0.001", "H 0.890 -2.403 -1.970", "H 1.317 0.153 2.893", "H -0.026 2.088 2.373", "H -1.073 -0.075 2.619", "H -1.761 2.358 -1.143", "H -2.724 0.178 -0.758", "H -1.449 0.602 -2.767"], "the reactants' complex": ["O -0.412 -0.016 0.049", "Si 0.815 1.005 0.354", "Si 0.068 3.119 1.095", "Si 2.270 0.193 2.026", "Si 2.151 1.412 -1.550", "N -0.886 -1.427 -2.143", "O -0.648 -2.249 1.429", "O -1.418 -3.819 -0.667", "O -2.910 0.858 0.321", "H -1.670 -1.041 -2.678", "H -0.809 3.781 0.088", "H -0.709 3.023 2.363", "H 1.224 4.027 1.347", "H 3.382 1.155 2.272", "H 1.564 -0.016 3.322", "H 2.884 -1.110 1.643", "H 2.744 0.153 -2.088", "H 1.361 2.029 -2.655", "H 3.274 2.337 -1.229", "H -0.659 -0.794 -1.300", "H -1.141 -2.367 -1.771", "H -0.071 -1.509 -2.759", "H -0.566 -1.369 0.947", "H -1.296 -2.096 2.132", "H -2.352 -4.063 -0.586", "H -1.206 -3.319 0.164", "H -3.018 1.560 -0.336", "H -1.967 0.546 0.208"], "held point 1": ["O 0.845 0.837 0.322", "Si 0.182 -0.406 -0.621", "Si 0.934 -0.823 -2.811", "Si -1.900 -1.351 -0.072", "Si 1.474 -2.239 0.354", "N -0.942 1.351 -1.433", "O -2.929 2.314 0.727", "O 2.982 0.451 1.979", "O -0.724 1.897 2.304", "H 1.628 0.602 0.876", "H 2.319 -0.294 -2.975", "H 0.104 -0.220 -3.892", "H 0.996 -2.291 -3.052", "H -1.871 -2.823 -0.300", "H -2.183 -1.137 1.376", "H -3.056 -0.799 -0.834", "H 2.955 -2.158 0.137", "H 1.309 -2.410 1.833", "H 1.073 -3.554 -0.236", "H -0.298 2.083 -1.742", "H -1.522 1.101 -2.238", "H -1.570 1.776 -0.736", "H -2.184 2.202 1.367", "H -3.119 3.263 0.729", "H 2.749 -0.041 2.783", "H 3.751 -0.020 1.622", "H -0.858 1.174 2.934", "H -0.145 1.516 1.598"], "intermediate 1": ["O 0.845 0.837 0.322", "Si 0.182 -0.406 -0.621", "Si 0.934 -0.823 -2.811", "Si -1.900 -1.351 -0.072", "Si 1.474 -2.239 0.354", "N -0.942 1.351 -1.433", "O -2.929 2.314 0.727", "O 2.982 0.451 1.979", "O -0.724 1.897 2.304", "H 1.628 0.602 0.876", "H 2.319 -0.294 -2.975", "H 0.104 -0.220 -3.892", "H 0.996 -2.291 -3.052", "H -1.871 -2.823 -0.300", "H -2.183 -1.137 1.376", "H -3.056 -0.799 -0.834", "H 2.955 -2.158 0.137", "H 1.309 -2.410 1.833", "H 1.073 -3.554 -0.236", "H -0.298 2.083 -1.742", "H -1.522 1.101 -2.238", "H -1.570 1.776 -0.736", "H -2.184 2.202 1.367", "H -3.119 3.263 0.729", "H 2.749 -0.041 2.783", "H 3.751 -0.020 1.622", "H -0.858 1.174 2.934", "H -0.145 1.516 1.598"], "held point 2": ["O 0.863 0.849 0.763", "Si -0.089 0.503 -0.543", "Si -2.039 1.812 -0.672", "Si -0.229 -1.791 -1.046", "Si -2.771 -1.241 1.538", "N 1.049 1.173 -1.866", "O 3.397 -0.350 -1.770", "O 3.229 -0.598 0.950", "O -0.466 0.689 3.023", "H 0.419 0.852 1.665", "H -1.786 2.953 -1.599", "H -3.165 1.014 -1.213", "H -2.384 2.363 0.660", "H -1.633 -2.195 -1.299", "H 0.565 -2.077 -2.275", "H 0.342 -2.584 0.070", "H -2.564 -2.748 1.606", "H -3.743 -1.111 2.707", "H -3.795 -1.214 0.416", "H 0.640 1.114 -2.808", "H 1.955 0.634 -1.895", "H 1.289 2.162 -1.714", "H 3.433 -0.515 -0.795", "H 3.249 -1.221 -2.170", "H 2.415 -0.047 0.996", "H 3.904 -0.096 1.432", "H -0.906 1.519 3.272", "H -1.177 0.151 2.567"], "intermediate 2": ["O 0.894 -1.283 -2.022", "Si 1.293 -0.627 -0.576", "Si 0.873 1.687 -0.429", "Si 3.473 -1.262 0.021", "Si -1.518 0.482 -3.201", "N 0.180 -1.412 0.680", "O -2.455 -0.400 0.265", "O -1.779 1.243 2.412", "O 0.551 -0.020 3.093", "H 0.121 -0.778 -2.499", "H 1.489 2.208 0.820", "H -0.574 2.010 -0.419", "H 1.525 2.347 -1.589", "H 3.620 -2.739 -0.062", "H 4.430 -0.617 -0.913", "H 3.763 -0.816 1.408", "H -2.669 0.685 -2.210", "H -1.315 1.950 -3.544", "H -2.373 0.092 -4.397", "H -0.824 -1.194 0.489", "H 0.272 -2.436 0.709", "H 0.369 -1.044 1.646", "H -3.253 -0.941 0.368", "H -2.517 -0.016 -0.634", "H -2.064 0.730 1.621", "H -1.647 2.148 2.091", "H -0.285 0.490 2.943", "H 0.419 -0.487 3.932"], "saddle 1": ["O 0.774 -1.250 -2.020", "Si 1.253 -0.641 -0.601", "Si 0.869 1.678 -0.382", "Si 3.453 -1.252 -0.042", "Si -1.478 0.449 -3.240", "N 0.189 -1.417 0.715", "O -2.464 -0.400 0.284", "O -1.761 1.249 2.420", "O 0.558 -0.018 3.145", "H -0.094 -0.619 -2.544", "H 1.417 2.164 0.912", "H -0.571 2.035 -0.450", "H 1.587 2.372 -1.484", "H 3.614 -2.729 -0.090", "H 4.386 -0.633 -1.019", "H 3.800 -0.774 1.323", "H -2.641 0.668 -2.284", "H -1.174 1.884 -3.604", "H -2.233 -0.011 -4.467", "H -0.818 -1.209 0.542", "H 0.288 -2.439 0.751", "H 0.397 -1.041 1.672", "H -3.267 -0.931 0.400", "H -2.535 -0.019 -0.612", "H -2.051 0.736 1.632", "H -1.621 2.151 2.095", "H -0.274 0.490 2.974", "H 0.399 -0.495 3.974"], "the products' complex": ["O 0.915 -0.083 -0.343", "Si -0.240 0.895 0.399", "Si -2.189 -0.032 1.366", "Si -0.231 3.212 -0.046", "Si 0.076 -3.206 -0.096", "N -1.238 0.613 -1.506", "O 1.548 -0.691 -2.936", "O 0.718 1.031 1.876", "O 2.894 -0.518 1.649", "H 1.688 -0.306 0.217", "H -2.803 -1.110 0.541", "H -1.950 -0.581 2.729", "H -3.222 1.038 1.501", "H -0.571 3.977 1.188", "H 1.138 3.642 -0.456", "H -1.170 3.656 -1.115", "H -0.751 -2.593 -1.161", "H -0.318 -4.632 0.053", "H 1.511 -3.143 -0.461", "H 1.033 -1.480 -3.158", "H -1.410 -0.379 -1.693", "H -0.662 0.953 -2.283", "H 1.298 -0.487 -2.004", "H 3.696 0.012 1.526", "H -0.154 -2.515 1.194", "H 0.321 1.518 2.612", "H -2.139 1.093 -1.578", "H 2.215 0.117 1.984"], "saddle 2": ["O 1.431 -0.366 -0.565", "Si -0.149 -0.606 -0.928", "Si -0.488 -0.257 -3.230", "Si -1.821 0.112 0.566", "Si -0.236 2.986 -0.775", "N -0.275 -2.475 -0.707", "O 1.093 2.209 2.222", "O 0.241 -2.508 2.076", "O 1.950 -0.320 2.054", "H 1.707 -0.353 0.393", "H 0.513 0.697 -3.762", "H -0.320 -1.565 -3.924", "H -1.863 0.237 -3.484", "H -1.275 0.519 1.879", "H -2.714 -1.065 0.795", "H -2.651 1.186 -0.027", "H -1.331 4.031 -0.589", "H 0.776 3.878 -1.492", "H -0.822 2.344 -2.028", "H 0.413 -2.989 -1.272", "H -0.080 -2.696 0.300", "H -1.200 -2.863 -0.933", "H 0.374 2.339 2.860", "H 0.660 2.344 1.326", "H 1.649 0.616 2.225", "H 0.651 -3.290 2.475", "H 0.891 -1.779 2.202", "H 2.874 -0.367 2.342"], "saddle 3": ["O 0.775 1.027 0.165", "Si -0.001 -0.089 -0.722", "Si 1.421 -1.678 -1.733", "Si -1.970 -0.907 0.294", "Si 1.189 -2.540 2.085", "N -0.639 0.932 -2.148", "O -2.262 2.956 -1.091", "O 2.287 0.344 1.940", "O -0.697 3.104 1.144", "H 1.510 0.728 0.974", "H 1.985 -1.091 -2.981", "H 0.664 -2.905 -2.087", "H 2.540 -2.024 -0.823", "H -3.088 0.044 0.044", "H -2.347 -2.233 -0.257", "H -1.761 -1.017 1.759", "H 2.178 -3.683 2.022", "H 0.308 -2.969 3.238", "H 0.296 -2.887 0.910", "H -1.168 0.383 -2.839", "H -1.283 1.699 -1.810", "H 0.123 1.392 -2.665", "H -3.124 2.594 -0.833", "H -1.773 3.090 -0.240", "H 1.887 -0.815 2.053", "H 3.189 0.260 1.591", "H -0.092 2.383 0.834", "H -0.147 3.901 1.177"]}, "notes_on_the_results": {"doubts": ["The highest point of the climb is held point 2, and no saddle, so the barrier is only a rough one."]}, "run_times": ["search by a learned potential (OrbMol-v2) plus a model of solvation (28 atoms): 937 s on 32 vCPUs (AMD EPYC).", "convergence of saddles, with the descents to their ends, by B3LYP-D4 in C-PCM water, in PySCF, 10 runs (28 atoms): 87 to 1,337 s each on 8 vCPUs (AMD EPYC, Intel Xeon).", "relaxation of the lowest candidates by B3LYP-D4 in C-PCM water, in PySCF, 4 runs (28 atoms): 408 to 1,150 s each on 8 vCPUs (AMD EPYC, Intel Xeon).", "vibrations by B3LYP-D4 in C-PCM water, in PySCF, 11 runs (14 to 28 atoms): 95 to 1,032 s each on 16 vCPUs (AMD EPYC, Intel Xeon).", "def2-TZVPD single points in PySCF, in four functionals in SMD water, and in ωB97M-V also in C-PCM and a vacuum, 15 runs (4 to 28 atoms): 14 to 1,055 s each on 4 vCPUs (AMD EPYC).", "search by a learned potential (OrbMol-v2) plus a model of solvation, 7 runs (13 to 28 atoms): 21 to 885 s each on 16 vCPUs (AMD EPYC, Intel Xeon).", "relaxed scan of a bond by B3LYP-D4 in C-PCM water, in PySCF, 2 runs (28 atoms): 153 to 516 s each on 8 vCPUs (AMD EPYC).", "relaxation of the lowest candidates by B3LYP-D4 in C-PCM water, in PySCF, 6 runs (4 to 15 atoms): 15 to 111 s each on 4 vCPUs (AMD EPYC, Intel Xeon).", "vibrations by B3LYP-D4 in C-PCM water, in PySCF, 3 runs (4 to 13 atoms): 12 to 175 s each on 4 vCPUs (AMD EPYC).", "search by a learned potential (OrbMol-v2) plus a model of solvation, 2 runs (4 to 5 atoms): 14 to 16 s each on 4 vCPUs (AMD EPYC)."]}